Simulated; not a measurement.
{"formula": "Ta", "space_group": "Im-3m", "property": "the elastic constants, and the bulk, shear and Young's moduli", "method": {"name": "small strains, starting from the crystal as relaxed in r²SCAN+rVV10", "program": "our DFT code", "run_in": "r²SCAN+rVV10", "as_run": ["Our DFT code strained the relaxed crystal, in r²SCAN+rVV10."], "in_general": "The cell is strained slightly along each independent direction, its atoms are relaxed, and the elastic constants are read from the stresses, in the ground state's own method and magnetic order. The moduli are Hill's means for a dense polycrystal at 0 K. They say how a perfect crystal gives at first, and nothing of when it yields or breaks. Our DFT code, VASP or ABINIT gives the forces and stresses, and our own scripts fit the constants to them. Outside our DFT code they also relax the atoms, and they correct VASP's stress for its cutoff."}, "notes": ["Our DFT code strained the relaxed crystal, in r²SCAN+rVV10."], "values": {"bulk_modulus_in_GPa": 208, "shear_modulus_in_GPa": 69, "Young's_modulus_in_GPa": 186}, "structure": {"cell": {"a": 3.295}, "sites": [["Ta", "2a", 0, 0, 0]], "relaxed_in": "r²SCAN+rVV10", "starting_structure": "a measured one from the Crystallography Open Database"}, "notes_on_the_results": {"notes": ["Elastic constants in GPa (atoms relaxed under strains of about 2%): C₁₁ = 282, C₁₂ = 171, C₄₄ = 79.2.", "A polycrystal, by Hill's mean: bulk modulus 208 GPa, shear modulus 68.9 GPa, Young's modulus 186 GPa, Poisson's ratio 0.35."]}, "run_times": {"this_calculation": ["Our DFT code, r²SCAN+rVV10 relaxation in a fixed cell for the elastic constants, 2 runs (1 atom, 29×29×29 k-mesh, 1 step): 8 s each on 16 vCPUs (AMD EPYC)."]}}